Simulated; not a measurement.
{"formula": "OsSbSe", "space_group": "P2_1/c", "property": "point defect", "of": {"defect": "Sb vacancy"}, "method": {"name": "HSE06 supercell at one k-point, with the atoms held where r²SCAN left them after a search in PBEsol, and corrected for its size", "program": "VASP 6.6.1, with our DFT code for the band gap and the permittivities, and pydefect 0.10.1 for the correction"}, "notes": ["Charges from +3 to −3 were calculated, in a supercell of 48 atoms whose images lie 9.5 Å apart. There, at one mean-value k-point, away from Γ, VASP relaxed 22 defect structures with PBEsol, and then, with r²SCAN, the best at each charge that the defect held. A relaxation stops, often at its first step in the second functional, once it is predicted to gain under 4 meV more in the first or 8 meV in the second, and that gain is counted. One that runs out of steps may have up to 50 meV left. The size correction (after Kumagai and Oba) uses a static permittivity of 24 to 26 by axis.", "The remaining notes are on the crystal's structure and ground state.", "The gap in r²SCAN is typically 20 to 30% too narrow, by our tests.", "With spin–orbit coupling a gap in r²SCAN is usually too narrow, so it needn't be nearer the real one than the gap without."], "caution": "Some of these results are doubtful; see the notes after them.", "values": {"host_band_gap_eV": 1.79, "stable_charges": null, "transition_levels": [{"charges": "+1/0", "above_valence_band_eV": null, "below_conduction_band_eV": null}, {"charges": "0/-1", "above_valence_band_eV": 0.73, "below_conduction_band_eV": 1.06}, {"charges": "-1/-2", "above_valence_band_eV": 1.13, "below_conduction_band_eV": 0.66}, {"charges": "-2/-3", "above_valence_band_eV": 1.42, "below_conduction_band_eV": 0.37}]}, "structure": {"cell": {"a": 6.414, "b": 6.338, "c": 6.454, "beta": 112.8}, "sites": [["Os", "4e", 0.2131, 0.0053, 0.2001], ["Sb", "4e", 0.3553, 0.635, 0.121], ["Se", "4e", 0.1502, 0.1331, 0.8175]], "relaxed_in": "r²SCAN", "starting_structure": "a calculated one from the Materials Project"}, "ground_state": {"method": "r²SCAN", "program": "our DFT code", "energy_above_hull_meV_per_atom": 0, "magnetic_order": "none"}, "notes_on_the_results": {"notes": ["VASP then ran HSE06 on seven of the defect's structures and on the perfect cell, with the atoms held. Those are the states that were stable in r²SCAN or might become so, and the hybrid hasn't tested any other charge. The valence-band top is the perfect cell's highest level, moved by r²SCAN's step from its k-point to the true top, and the gap of 1.8 eV is HSE06's by our DFT code. These values leave out spin–orbit coupling, which narrows the ground state's gap by 0.12 eV.", "The study in r²SCAN has these doubts. The energy at a charge of +2 turns on whether one of its orbitals shifts with a band edge from r²SCAN to HSE06, so neither that nor its levels are settled. The closed shell at a charge of +1 came out unstable beside a stable open one, from whose structure it wasn't started. So a lower form or spin of it may have been missed, and its energy and levels aren't settled. Whether a charge more positive than +1 is stable isn't known, since that turns on an energy that this method can't give. The hybrid ran only on its structures, so a level beside a charge of +1 isn't settled here either.", "A carrier is widely spread in the hybrid. In so small a cell its exchange with itself and the size correction then make its level too deep, so that isn't settled.", "A charge of +2 or +3 isn't counted, since its last carriers may belong to the host, and stay near the defect only in so small a cell. But it may be a real state of the defect.", "As the Fermi level rises through the gap, the defect's charge seems to go from +3 to +2, then +1, then 0, then −1, then −2, then −3. (+3/+2) isn't settled, and came out 0.04 eV above the valence-band top and 1.75 eV below the conduction-band bottom. (+2/+1) isn't settled, and came out 0.15 eV above the valence-band top and 1.64 eV below the conduction-band bottom. (+1/0) isn't settled, and came out 0.37 eV above the valence-band top and 1.42 eV below the conduction-band bottom. (0/−1) lies 0.73 eV above the valence-band top and 1.06 eV below the conduction-band bottom. (−1/−2) lies 1.13 eV above the valence-band top and 0.66 eV below the conduction-band bottom. (−2/−3) lies 1.42 eV above the valence-band top and 0.37 eV below the conduction-band bottom.", "Counting from the valence-band top, the study from r²SCAN's energies, in the same gap, has (+2/0) at 0.36 eV; (0/−1) at 0.38 eV; (−1/−2) at 1.18 eV; (−2/−3) at 1.46 eV. Not all of that study's levels are settled.", "At a charge of +1, its 3 nearest Os (at first 2.64 to 2.68 Å away) move about 0.1 Å outwards, and its nearest Se (at first 2.74 Å away) moves about 0.1 Å inwards. At a charge of 0, with one unpaired electron and 64% of the atoms' spin on two Os, its 3 nearest Os (at first 2.64 to 2.68 Å away) move about 0.1 Å outwards, and its nearest Se (at first 2.74 Å away) moves about 0.15 Å inwards. At a charge of +2, with one unpaired electron and 59% of the atoms' spin on two Os, its 3 nearest Os (at first 2.64 to 2.68 Å away) move about 0.1 Å outwards, and its nearest Se (at first 2.74 Å away) moves about 0.2 Å outwards. At a charge of −1, its 3 nearest Os (at first 2.64 to 2.68 Å away) move about 0.1 Å outwards, and its nearest Se (at first 2.74 Å away) moves about 0.15 Å inwards. At a charge of +3, its 3 nearest Os (at first 2.64 to 2.68 Å away) move about 0.1 Å outwards, and its nearest Se (at first 2.74 Å away) moves about 0.25 Å outwards.", "At a charge of +3 and +1 a carrier has a wide orbital, which in so small a cell gains up to 0.14 eV too much by exchange with itself, so it may be bound that much less.", "This method has missed carriers that trap themselves on low-spin Co in its oxides, so it may miss one on Os here, and a level near a band edge may in truth be deeper. That near the valence-band top, and at so high a charge, (+3/+2) and (+2/+1) may not lie in the gap at all, given the error of the correction for the cell's size."], "on_the_method": {"known_error": "This sort of defect wasn't checked systematically, but donors' levels deeper than 0.1 eV were 0.3 eV from measured ones on average, and anion vacancies' 0.5 eV."}}, "run_times": {"this_property": ["Our DFT code, r²SCAN single point (12 atoms, 40 k-points): 10 s on 4 vCPUs (Intel Xeon).", "Our DFT code, HSE06 single point with band energies (12 atoms, 72 k-points, bands at 7 k-points): 4.8 min on 16 vCPUs (Intel Xeon).", "Our DFT code, r²SCAN single point with band energies (12 atoms, 80 k-points, bands at 4 k-points): 17 s on 4 vCPUs (Intel Xeon).", "Our DFT code, r²SCAN DFPT Γ-point phonons, permittivity and Born charges with their ground state (12 atoms, 96 k-points, further k-points of its own for the field's response): 1.8 min on 16 vCPUs (Intel Xeon).", "pydefect, finite-size charge corrections, 32 runs: 1 to 3 s each on 4 vCPUs, summing to 61 s.", "Its runs, timed or not, include those on the perfect crystal, and the semilocal search for the defect's structures."]}}